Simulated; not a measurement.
{"conductor": "RhAl (CsCl type)", "space_group": "Pm-3m (221)", "shape": "a free-standing wire along [111]", "atoms_in_the_bare_cut's_repeat": "Al14Rh14", "nominal_diameter_nm_at_r²SCAN's_lattice": 0.96, "series": ["The wires of RhAl (CsCl type) along [111]"], "about": "The ballistic conductance counts the channels that are open along the current, with the atoms at rest. It's the most that this perfect periodic structure could pass, with ideal contacts, and isn't a resistivity: a real line conducts far less once it's longer than a mean free path, and roughness can scatter its surface's states most.", "method": "Plane-wave PAW DFT in VASP, in r²SCAN, PBEsol, RPBE and PBEsol+SOC, at 450 eV, with the datasets Al and Rh_pv, about 11 Å of vacuum and no dipole correction. The structure is r²SCAN's, and in PBEsol and RPBE it's scaled evenly to that method's own bulk volume, without being relaxed again. PBEsol+SOC adds spin–orbit coupling to PBEsol's converged potential, without further self-consistency. The self-consistent run, which gives the work function, has a Gaussian smearing of 0.06 eV, and k-points that span 60 Å or more. In its fixed potential we took the bands and their slopes at 39 k-points in r²SCAN, on a mesh that is 3 times as fine near the Fermi level. Our own script then continued each level linearly across its cell of that mesh, found the chemical potential at 300 K, and averaged the number of open channels over the electrons' energies. The bulk's values are calculated likewise, along the same direction. The nominal diameter and cross-section are those of a cylinder that holds the conductor's atoms at the bulk's mean volume for an atom. The excess energy is at 0 K, over as much of the bulk crystal as its atoms make. 1 fΩ m² is 10⁻¹⁵ Ω m², and one quantum is 77.5 µS.", "structure_found_by": "Of the round cuts of about this diameter through the crystal, we took the one that breaks the fewest bonds for its girth and keeps near the formula, by a count of bonds and not by DFT. It keeps r²SCAN's bulk lattice along its axis, in the shortest repeat. PBEsol relaxed all its atoms, both as cut and from a shaken start with no symmetry. The shaken one ended no lower, to within 9 meV, so r²SCAN then relaxed the other. Longer repeats and other packings weren't searched, so it needn't be the lowest form, and a real wire might reconstruct or break up. r²SCAN's relaxation has 0.1 eV of smearing, and k-points that span 40 Å or more. With those it also tried a start with parallel moments and one with mixed signs. No moment of 0.1 μB stayed that lowers the cell by 3 meV, so the final runs start with no spin. r²SCAN was also searched again with its final run's settings, from parallel and mixed moments, and the lowest settled state is taken if it's over 3 meV lower, in that method alone and with no further relaxation.", "tests": "Our sums gave free electrons' exact conductance within 1% in one, two and three dimensions, but they can miscount at a node or a small gap, usually upwards, unless the mesh there is very fine. Several metals' bulk conductances are within about 1% of those that a second code, our DFT code, gave by another method, and CoSi's and CuAl2's within 3%. A finer mesh moved most tested bulks' by at most about 1%. In six wires, of Cu, Ru, Mo, NiAl, CoSi and NbAs, a cutoff of 600 eV, 5 Å more vacuum or denser k-points in the self-consistent run moved r²SCAN's conductance by at most 1.3%, its excess energy by 0.2% and its work function by 0.09 eV (2%). Two other settings matter more. ", "lab_check": "The conductance hasn't been checked against measurements. The work functions missed our check, on 24 clean faces of ten elements, in films of 1.5 nm or more, against Derry, Kern and Worth's recommended values (as arXiv:1902.07811 quotes them). On average r²SCAN's were 0.28 eV (5.9%) off, PBEsol's 0.20 eV (4.2%) and RPBE's 0.41 eV (8.7%), mostly too low, where our mark was 5%. Their changes between faces were 38 to 43% off, against a mark of 35%, though about 89% had the right sign.", "results": {"r²SCAN": {"ballistic_conductance_along": {"[111]": {"in_quanta_of_2e2_over_h": 5.05, "per_area_of_the_cross_section_per_fOhm_m2": 0.546, "the_bulk's_per_fOhm_m2": 0.418, "over_the_bulk's": 1.3, "quanta_with_the_chemical_potential_shifted_by_eV": {"-0.2": 2.4, "-0.1": 3.89, "+0.1": 3.12, "+0.2": 3.88}, "conductivity_over_the_bulk's_if_all_states_had_one_lifetime": 0.4}}, "density_of_states_at_the_chemical_potential_per_eV_and_atom_of_the_conductor": 0.67, "the_bulk's_density_of_states": 0.217, "work_function_eV": 4.61, "excess_energy_eV_per_atom": 0.825, "excess_energy_per_nominal_surface_J_m2": 2.39}, "PBEsol": {"lengths_scaled_by": 0.9982, "ballistic_conductance_along": {"[111]": {"in_quanta_of_2e2_over_h": 5.12, "per_area_of_the_cross_section_per_fOhm_m2": 0.555, "the_bulk's_per_fOhm_m2": 0.43, "over_the_bulk's": 1.29, "quanta_with_the_chemical_potential_shifted_by_eV": {"-0.2": 1.98, "-0.1": 3.39, "+0.1": 2.93, "+0.2": 3.21}, "conductivity_over_the_bulk's_if_all_states_had_one_lifetime": 0.396}}, "density_of_states_at_the_chemical_potential_per_eV_and_atom_of_the_conductor": 0.839, "the_bulk's_density_of_states": 0.233, "work_function_eV": 4.64, "excess_energy_eV_per_atom": 0.848, "excess_energy_per_nominal_surface_J_m2": 2.47}, "RPBE": {"lengths_scaled_by": 1.0138, "ballistic_conductance_along": {"[111]": {"in_quanta_of_2e2_over_h": 4.76, "per_area_of_the_cross_section_per_fOhm_m2": 0.501, "the_bulk's_per_fOhm_m2": 0.427, "over_the_bulk's": 1.17, "quanta_with_the_chemical_potential_shifted_by_eV": {"-0.2": 1.87, "-0.1": 3.22, "+0.1": 3.07, "+0.2": 3.73}, "conductivity_over_the_bulk's_if_all_states_had_one_lifetime": 0.363}}, "density_of_states_at_the_chemical_potential_per_eV_and_atom_of_the_conductor": 0.812, "the_bulk's_density_of_states": 0.254, "work_function_eV": 4.44, "excess_energy_eV_per_atom": 0.692, "excess_energy_per_nominal_surface_J_m2": 1.95}, "PBEsol+SOC": {"lengths_scaled_by": 0.9982, "ballistic_conductance_along": {"[111]": {"in_quanta_of_2e2_over_h": 5.02, "per_area_of_the_cross_section_per_fOhm_m2": 0.544, "the_bulk's_per_fOhm_m2": 0.429, "over_the_bulk's": 1.27, "quanta_with_the_chemical_potential_shifted_by_eV": {"-0.2": 1.78, "-0.1": 3.13, "+0.1": 2.8, "+0.2": 2.92}, "conductivity_over_the_bulk's_if_all_states_had_one_lifetime": 0.338}}, "density_of_states_at_the_chemical_potential_per_eV_and_atom_of_the_conductor": 0.826, "the_bulk's_density_of_states": 0.234}}, "agreement_on_the_conductance_per_area": {"[111]": {"range_across_methods_as_percent_of_their_mean": 10, "it_is": "above the bulk's in every method"}}, "inside_the_wire": {"about": "In r²SCAN. The shares of the conductance along [111] weigh each state by its projections on the atoms' spheres, which favour d orbitals.", "a_bond_joins_atoms_of_the_ideal_cut_within_A": 3.09, "percent_of_the_bulk's_bonds_lost": 27, "mean_change_in_a_bond's_length_percent": -1.3, "widest_distance_across_between_nuclei_A": 8.5, "percent_of_atoms_that_lost_a_bond": 71, "percent_of_the_conductance_on_those": 82}, "structure_in_r²SCAN": {"repeat_A": [[5.157, 0.0, 0.0]], "currents'_directions": {"[111]": [1.0, 0.0, 0.0]}, "atoms_A": [["Al", 2.556, 5.575, 7.49], ["Rh", -0.005, 5.531, 7.568], ["Al", 4.318, 4.325, 9.657], ["Rh", 1.723, 4.369, 9.58], ["Rh", 3.438, 6.684, 9.575], ["Al", 0.86, 6.763, 9.62], ["Al", 0.86, 3.137, 7.527], ["Rh", 3.438, 3.216, 7.573], ["Rh", 1.683, 7.944, 7.538], ["Al", 4.268, 8.003, 7.496], ["Rh", 1.683, 4.35, 5.463], ["Al", 4.268, 4.357, 5.391], ["Rh", 3.508, 6.707, 5.53], ["Al", 0.89, 6.727, 5.495], ["Al", 2.609, 1.897, 9.651], ["Rh", 0.036, 1.956, 9.609], ["Al", 2.609, 5.543, 11.757], ["Rh", 0.035, 5.55, 11.684], ["Rh", -0.105, 9.046, 9.6], ["Rh", -0.105, 2.014, 5.54], ["Al", 2.51, 9.092, 9.588], ["Al", 2.51, 2.001, 5.494], ["Rh", 3.366, 3.192, 11.618], ["Al", 0.826, 3.173, 11.652], ["Rh", 1.825, 0.854, 7.547], ["Al", 4.368, 0.808, 7.56], ["Rh", 1.825, 7.886, 11.608], ["Al", 4.368, 7.899, 11.653]]}, "run_times": ["r²SCAN relaxation of a bulk crystal, in VASP, 2 runs (2 atoms): 19 to 41 s each on 16 vCPUs (AMD EPYC, Intel Xeon).", "r²SCAN bands of a bulk crystal, in VASP (2 atoms): 330 s on 16 vCPUs (AMD EPYC).", "PBEsol relaxation of a bulk crystal, in VASP, 2 runs (2 atoms): 8 to 13 s each on 16 vCPUs (AMD EPYC).", "PBEsol bands of a bulk crystal, in VASP (2 atoms): 99 s on 16 vCPUs (AMD EPYC).", "RPBE relaxation of a bulk crystal, in VASP, 2 runs (2 atoms): 7 to 17 s each on 16 vCPUs (Intel Xeon).", "RPBE bands of a bulk crystal, in VASP (2 atoms): 109 s on 16 vCPUs (AMD EPYC).", "PBEsol bands with spin–orbit coupling of a bulk crystal, in VASP (2 atoms): 433 s on 16 vCPUs (AMD EPYC).", "PBEsol relaxation of a wire, in VASP, 2 runs (28 atoms): 302 to 1,362 s each on 32 vCPUs (AMD EPYC, Intel Xeon).", "r²SCAN relaxation of a wire, in VASP (28 atoms): 216 s on 32 vCPUs (Intel Xeon).", "r²SCAN single point of a wire, in VASP, 4 runs (28 atoms): 466 to 843 s each on 32 vCPUs (AMD EPYC, Intel Xeon).", "r²SCAN bands of a wire, in VASP (28 atoms): 2,076 s on 32 vCPUs (AMD EPYC).", "r²SCAN single point of a bulk crystal, in VASP (2 atoms): 65 s on 16 vCPUs (AMD EPYC).", "PBEsol bands of a wire, in VASP (28 atoms): 714 s on 32 vCPUs (Intel Xeon).", "PBEsol single point of a bulk crystal, in VASP (2 atoms): 31 s on 16 vCPUs (AMD EPYC).", "RPBE bands of a wire, in VASP (28 atoms): 839 s on 32 vCPUs (Intel Xeon).", "RPBE single point of a bulk crystal, in VASP (2 atoms): 30 s on 16 vCPUs (AMD EPYC).", "PBEsol bands with spin–orbit coupling of a wire, in VASP (28 atoms): 3,490 s on 32 vCPUs (Intel Xeon)."]}